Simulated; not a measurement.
{"material": "amorphous Ge₃₄As₂₆Te₄₀", "nominal_atomic_percent": {"As": 26.0, "Ge": 34.0, "Te": 40.0}, "how_its_cells_were_made": "A learned potential (a NEP) cooled 6 melts of about 100 atoms (starting temperature 1200 K) at 0.7 K/ps, under 0.3 GPa, and another, PET-MAD, annealed them. VASP, in r²SCAN+rVV10 without spin, then relaxed each glass's atoms and volume at 0 K. The melts were cooled under a load, which was chosen to bring six trial glasses near their measured densities. So fast a quench leaves more disorder than a real glass has, and the composition may really crystallise or unmix.", "cell": "Number 1 of 6. One cell's values scatter about the glass's.", "atoms_in_the_cell": {"As": 26, "Ge": 34, "Te": 40}, "structure": {"method": "A learned potential's quench, last relaxed in r²SCAN+rVV10 by our DFT code.", "cubic_cell_side_angstrom": 14.513, "positions_angstrom": {"As": [[13.18, 11.32, 9.63], [13.99, 13.13, 11.15], [2.31, 2.58, 10.3], [1.19, 13.17, 6.98], [9.34, 5.1, 7.09], [2.24, 10.91, 10.43], [1.74, 13.8, 2.8], [12.43, 0.47, 10.91], [11.79, 4.88, 7.02], [3.14, 11.26, 14.46], [1.41, 8.21, 2.61], [13.62, 7.86, 3.64], [0.8, 3.15, 8.41], [14.31, 5.68, 4.8], [2.78, 4.94, 10.72], [3.33, 4.63, 13.11], [3.67, 7.0, 13.75], [8.92, 12.41, 0.74], [6.85, 8.02, 6.93], [13.39, 1.42, 8.82], [3.19, 13.5, 13.48], [12.55, 7.0, 1.52], [10.47, 1.25, 6.22], [7.18, 10.92, 1.74], [11.83, 12.32, 7.87], [11.97, 6.2, 9.11]], "Ge": [[0.54, 5.81, 11.19], [12.16, 9.32, 0.52], [9.11, 7.38, 6.17], [9.1, 3.23, 5.39], [2.25, 0.51, 0.73], [5.27, 14.07, 0.17], [7.68, 7.06, 13.01], [13.45, 14.05, 7.17], [0.87, 11.41, 5.03], [5.49, 7.14, 5.07], [8.76, 3.22, 1.28], [8.76, 8.31, 10.01], [10.1, 9.45, 11.89], [9.55, 14.18, 2.36], [3.07, 9.95, 4.15], [11.54, 1.28, 1.83], [8.24, 10.68, 4.01], [0.76, 11.2, 8.39], [11.55, 6.13, 13.31], [5.66, 4.15, 12.49], [1.11, 4.36, 1.25], [10.77, 13.59, 9.67], [12.71, 11.9, 12.96], [4.66, 8.0, 11.69], [3.17, 11.78, 2.37], [11.39, 2.65, 8.02], [6.87, 10.33, 6.09], [5.69, 10.41, 9.37], [14.34, 12.65, 1.8], [0.38, 6.72, 0.87], [4.49, 2.13, 9.14], [3.71, 0.33, 7.42], [2.05, 6.29, 4.02], [6.59, 3.01, 5.8]], "Te": [[13.14, 4.3, 11.98], [3.06, 8.54, 9.65], [7.53, 13.75, 13.49], [4.47, 1.84, 1.07], [0.02, 9.43, 6.6], [10.79, 8.44, 8.12], [13.89, 3.79, 3.09], [5.9, 1.78, 11.44], [5.15, 8.49, 2.89], [5.56, 0.66, 5.53], [12.86, 1.05, 5.11], [9.59, 6.01, 11.42], [10.21, 4.25, 3.18], [0.5, 2.26, 14.32], [9.51, 2.68, 9.83], [6.93, 4.94, 0.23], [6.45, 4.98, 4.02], [9.42, 8.89, 14.45], [6.13, 6.09, 10.68], [7.99, 11.4, 8.25], [3.22, 6.87, 6.24], [0.56, 10.83, 0.02], [12.59, 8.56, 12.4], [14.46, 7.11, 9.02], [6.29, 9.97, 12.08], [2.12, 2.32, 6.4], [1.24, 7.73, 13.02], [10.45, 2.39, 14.07], [13.07, 11.49, 3.68], [5.59, 12.89, 2.55], [9.74, 8.5, 3.86], [12.89, 14.06, 0.13], [4.51, 11.35, 6.07], [9.41, 12.91, 4.67], [7.53, 1.35, 2.6], [5.8, 4.13, 8.01], [4.21, 12.58, 9.98], [10.14, 12.16, 11.84], [8.53, 0.21, 8.98], [3.34, 4.54, 2.6]]}}, "density": {"method": "The volume that VASP's r²SCAN+rVV10 gave after the learned potential's quench.", "known_error": "It was about 4% under the measured density in 32 chalcogenide glasses and films.", "g_per_cm3": 5.17}, "thermal_conductivity": {"method": "Calculated by the harmonic theory of Allen and Feldman, in r²SCAN+rVV10 without spin, by our plane-wave PAW DFT code. That relaxed the cell's atoms again at its volume, to 0.003 eV/Å, and found its force constants by perturbation theory, at 300 eV and Γ. They were interpolated to 4×4×4 wavevectors. The long-ranged forces of the Born charges are left out in this cell, where the filled and empty levels at that k-point, which may be a defect's, lie within 0.5 eV, and the levels there are smeared by 0.05 eV. A mode's diffusivity sums its couplings to the others by the heat flux, and we gave that sum's delta function a Gaussian's standard deviation of 0.37 meV, which is four spacings of the lower half of the modes. The modes have Bose–Einstein statistics, and the structure is frozen at every temperature. Anharmonicity, the long free paths of sound waves, any electrons' heat and a film's interfaces are left out.", "known_error": "It usually reads low, and it failed its check on changes. For about 35 chalcogenide glasses and films at room temperature, it gave a median of about 0.75 of the measured value, and 0.6 to 1.15 for eight in ten. Most bulk selenides read about 0.7, as did Ge₂Sb₂Te₅, the best-measured film, while one laboratory's films and two Te-rich glasses mostly read high. It followed the changes among bulk Ge–Ga–Se glasses, but among like tellurides it did worse than assuming none. Other temperatures are unchecked, and many such glasses soften or crystallise below 600 K.", "at_300_k_w_per_m_k": 0.14, "along_x_y_and_z_at_300_k_w_per_m_k": [0.163, 0.143, 0.116], "by_temperature_w_per_m_k": {"100 K": 0.129, "150 K": 0.136, "200 K": 0.138, "250 K": 0.14, "300 K": 0.14, "400 K": 0.141, "500 K": 0.141, "600 K": 0.142}}, "run_times": ["r²SCAN+rVV10 relaxation, perturbation theory and Allen–Feldman sums in our DFT code (100 atoms): 938 s on 16 vCPUs (AMD EPYC)."]}